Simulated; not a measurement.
{"formula": "KTlHgF6", "space_group": "P312", "property": "orbital make-up of the electronic states", "method": {"name": "r²SCAN, with Löwdin's projections of the states", "program": "our DFT code", "known_error": "In our tests on 61 crystals, our DFT code and VASP agreed within 0.05 eV on a centre and 1 point on a share nine times in ten, but another choice of orbitals often changes a share by 10 to 60% of itself, and typically moves a centre by 0.1 eV, or by 0.3 for an early metal's d and 0.7 for a metal's p."}, "notes": ["Our DFT code projects the states on free atoms' orbitals, made orthogonal by Löwdin's method, and our own script averages over energy, so counts and shares are approximate.", "A shell's centre is the mean energy of the middle 80% of its filled states, over all its element's atoms, and its marks are the means around their 10% and 90% points. Its count includes its share of the bonds, so a formally empty shell has one too.", "What a shell has below the lowest energy that is counted, as in the 2s bands of N, O and F, is left out, so its count can be short.", "Energies are from the valence-band top, and states are counted down to −12 eV, or −17 for K 3p, Tl 6s and Hg 5d. A shell may have gaps between its marks, so its centre is a mean and needn't be a level. Weight in a distant band can pull a mark far out, and the centre too.", "The shares of the highest filled and the lowest empty state are means over any states that are degenerate with them. Those within 0.3 eV can differ, since a flatter band nearby can outweigh that state.", "These states are calculated without spin–orbit coupling, which would split Hg 5d and Tl 6p.", "The remaining notes are on the crystal's structure and ground state.", "The gap of a halide in r²SCAN is typically 25 to 35% too narrow, by our tests.", "With spin–orbit coupling a gap in r²SCAN is usually too narrow, so it needn't be nearer the real one than the gap without."], "caution": "Some of these results are doubtful; see the notes after them.", "structure": {"cell": {"a": 6.047, "c": 5.299}, "sites": [["K", "1a", 0, 0, 0], ["Tl", "1d", "1/3", "2/3", 0.5], ["Hg", "1f", "2/3", "1/3", 0.5], ["F", "6l", 0.0167, 0.3723, 0.7168]], "relaxed_in": "r²SCAN", "starting_structure": "a calculated one from the Alexandria database"}, "values": {"filled_shells": {"K 3p": {"electrons_per_atom": 6.0, "centre_eV": -9.68, "lower_mark_eV": -9.7, "upper_mark_eV": -9.6}, "Tl 6s": {"electrons_per_atom": 0.6, "centre_eV": -4.91, "lower_mark_eV": -5.0, "upper_mark_eV": -3.8}, "Tl 6p": {"electrons_per_atom": 0.5, "centre_eV": -2.7, "lower_mark_eV": -4.1, "upper_mark_eV": -1.3}, "Hg 5d": {"electrons_per_atom": 9.9, "centre_eV": -3.41, "lower_mark_eV": -4.4, "upper_mark_eV": -0.5}, "F 2p": {"electrons_per_atom": 5.7, "centre_eV": -1.87, "lower_mark_eV": -4.1, "upper_mark_eV": -0.6}}, "shares_within_0.3_eV_of_the_valence_band_top_percent": {"F 2p": 67, "Hg 5d": 30, "Tl 6p": 1, "the rest": 2}, "shares_within_0.3_eV_of_the_conduction_band_bottom_percent": {"Tl 6s": 24, "F 2p": 23, "the rest": 53}, "shares_of_the_highest_filled_state_percent": {"F 2p": 69, "Hg 5d": 29, "the rest": 2}, "shares_of_the_lowest_empty_state_percent": {"Tl 6s": 22, "F 2p": 21, "the rest": 57}}, "ground_state": {"method": "r²SCAN", "program": "our DFT code", "energy_above_hull_meV_per_atom": 54, "magnetic_order": "none"}, "notes_on_the_results": {"notes": ["The highest energy at which K 3p holds most of the states is −9.60 eV, and the next band begins 0.65 eV above that.", "The rest of the states lies in shells that aren't named, such as most elements' outer s, or in no orbital, as between the atoms. At the conduction-band bottom it is so large that the named shells are a poor description. Most metals' empty p shells aren't projected on, so their neighbours' counts and shares take in part of that weight."]}, "run_times": {"this_property": ["Our DFT code, r²SCAN single point with density of states (9 atoms, 5×5×5 k-mesh, 11×11×11 k-mesh for the density of states): 16 s on 16 vCPUs (Intel Xeon)."]}}